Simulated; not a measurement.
{"formula": "CrP4O11", "space_group": "P2_1/c", "property": "orbital make-up of the electronic states", "method": {"name": "r²SCAN+U (U = 1 eV on Cr), with Löwdin's projections of the states", "program": "our DFT code", "known_error": "In our tests on eleven compounds of Cr to Ni, VASP's U, which acts on other orbitals than our DFT code's, gave the d states 1 to 9 points more of the valence edge, in one made the lowest empty state another band's, and moved the d states' centre up by up to 0.4 eV and the anion's p down by up to 0.6 in the five where those were compared, while another choice of orbitals often changes a share by 10 to 60% of itself."}, "notes": ["Our DFT code projects the states on free atoms' orbitals, made orthogonal by Löwdin's method, and our own script averages over energy, so counts and shares are approximate.", "A shell's centre is the mean energy of the middle 80% of its filled states, over all its element's atoms, and its marks are the means around their 10% and 90% points. Its count includes its share of the bonds, so a formally empty shell has one too.", "Energies are from the valence-band top, and states are counted down to −12 eV. A shell may have gaps between its marks, so its centre is a mean and needn't be a level. Weight in a distant band can pull a mark far out, and the centre too.", "The U lowers the filled states of the shell that it acts on and raises the empty ones, so these figures depend on its size.", "The shares of the highest filled and the lowest empty state are means over any states that are degenerate with them. Those within 0.3 eV can differ, since a flatter band nearby can outweigh that state.", "The rest of the states lies in shells that aren't named, such as most elements' outer s, or in no orbital, as between the atoms. Most metals' empty p shells aren't projected on, so their neighbours' counts and shares take in part of that weight.", "The remaining notes are on the crystal's structure and ground state.", "In our tests on oxides, the gap in r²SCAN with a U missed measured ones by 0.5 eV on average, and was about as often too wide as too narrow.", "r²SCAN+U can choose the wrong magnetic order, or give one to a crystal that really has none."], "caution": "Some of these results are doubtful; see the notes after them.", "structure": {"cell": {"a": 5.161, "b": 22.905, "c": 7.439, "beta": 106.48}, "sites": [["Cr", "4e", 0.0327, 0.1202, 0.3638], ["P", "4e", 0.3383, 0.0743, 0.8216], ["P", "4e", 0.2669, 0.6811, 0.5926], ["P", "4e", 0.421, 0.7014, 1.0018], ["P", "4e", 0.477, 0.0426, 0.2202], ["O", "4e", 0.087, 0.0834, 0.6746], ["O", "4e", 0.0113, 0.6687, 0.4533], ["O", "4e", 0.271, 0.6756, 0.1245], ["O", "4e", 0.3372, 0.0643, 0.3542], ["O", "4e", 0.2846, 0.0563, 1.0113], ["O", "4e", 0.2297, 0.699, 0.7877], ["O", "4e", 0.242, 0.5595, 0.2701], ["O", "4e", 0.3059, 0.1811, 0.4952], ["O", "4e", 0.5267, 0.1291, 0.8678], ["O", "4e", 0.4597, 0.5277, 0.7186], ["O", "4e", 0.4486, 0.7295, 0.5394]], "relaxed_in": "r²SCAN+U (U = 1 eV on Cr)", "starting_structure": "a calculated one from the Materials Project"}, "values": {"filled_shells": {"Cr 3d": {"electrons_per_atom": 4.3, "centre_eV": -1.6, "lower_mark_eV": -6.3, "upper_mark_eV": 0.0}, "P 3p": {"electrons_per_atom": 0.8, "centre_eV": -8.1, "lower_mark_eV": -11.8, "upper_mark_eV": -4.8}, "O 2p": {"electrons_per_atom": 4.6, "centre_eV": -6.25, "lower_mark_eV": -9.2, "upper_mark_eV": -4.2}}, "shares_within_0.3_eV_of_the_valence_band_top_percent": {"Cr 3d": 81, "O 2p": 9, "P 3p": 1, "the rest": 9}, "shares_within_0.3_eV_of_the_conduction_band_bottom_percent": {"Cr 3d": 74, "O 2p": 9, "P 3p": 3, "the rest": 14}, "shares_of_the_highest_filled_state_percent": {"Cr 3d": 80, "O 2p": 10, "P 3p": 1, "the rest": 9}, "shares_of_the_lowest_empty_state_percent": {"Cr 3d": 73, "O 2p": 8, "P 3p": 3, "the rest": 16}, "other_spins_edge_below_the_valence_band_top_eV": 3.78, "other_spins_edge_above_the_conduction_band_bottom_eV": 0.37, "top_and_bottom_have_opposite_spins": false}, "ground_state": {"method": "r²SCAN+U", "program": "our DFT code", "energy_above_hull_meV_per_atom": 67, "magnetic_order": "ferromagnetic", "kind_of_order_is_decided_in_this_method": false}, "notes_on_the_results": {"notes": ["What a shell has below the lowest energy that is counted, as in the 2s bands of N, O and F, is left out, so its count can be short. That limit may run through a band here, so the marks and centres of P 3p may depend on it.", "The remaining notes are on the crystal's structure and ground state.", "The crystal's relaxation moved far from the starting structure.", "The magnetic order is undecided, since the lowest states are too close to rank with confidence.", "The electrons with a U may settle in several states, and this is the lowest that a search found in this cell."]}, "run_times": {"this_property": ["Our DFT code, r²SCAN+U single point with density of states (64 atoms, 60 k-points, 264-point k-mesh for the density of states, spin-polarised): 7.0 min on 16 vCPUs (AMD EPYC)."]}}